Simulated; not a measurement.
{"formula": "FrRa2Cr2F11", "space_group": "I4/mmm", "property": "magnetic ground state among collinear orders", "method": {"name": "r²SCAN+U (U = 1 eV on Cr)", "program": "dft", "known_error": "On oxides and halides with a U in our tests, it told rightly whether a magnet has a net moment or is an antiferromagnet in 158 of 184, missed measured ordered moments by 0.3 μB on average, and gave an order to 10 of 11 that really have none."}, "notes": ["The moments are spins alone, and a site's is that within a sphere whose radius is about 0.4 of its atom's shortest bond.", "The values with spin–orbit coupling rest on a further run, with no atom moved and the spins started along c. All the others leave it out.", "Nearly all the compounds of Fr and Ra from which the hull is built are copies of like elements' compounds, so a missing competing phase is likelier than usual.", "In our tests on five chlorides and bromides, the gap in r²SCAN with a U was up to 1.5 eV too narrow. We have tested no fluoride, whose gap may be several eV too narrow."], "caution": "Some of these results are doubtful; see the notes after them.", "structure": {"cell": {"a": 6.178, "c": 15.324}, "sites": [["Fr", "2a", 0, 0, 0], ["Ra", "4d", 0, 0.5, 0.25], ["Cr", "4e", 0, 0, 0.3745], ["F", "2b", 0, 0, 0.5], ["F", "4e", 0, 0, 0.2498], ["F", "16m", 0.2185, 0.2185, 0.3671]], "relaxed_in": "r²SCAN+U (U = 1 eV on Cr)", "starting_structure": "a guess, made by putting other elements into another crystal's structure, with its cell estimated from like compounds, by learned potentials and a fit to DFT's volumes"}, "values": {"magnetic_order": "antiferromagnetic", "kind_of_order_is_decided_in_this_method": true, "net_moment_μB_per_formula_unit": 0.0, "site_moments_μB": {"Cr": [2.4, -2.4]}, "with_spin_orbit": {"sizes_of_spin_moments_μB": {"Cr": 2.4}}, "without_it_on_the_same_k_points": {"sizes_of_spin_moments_μB": {"Cr": 2.4}}, "list_of_orders": [{"order": "spins opposed in all of the Cr–Cr pairs at 3.85 Å, half at 5.80 Å and all at 6.18 Å", "energy_meV_per_magnetic_atom": -10.2}, {"order": "the ground state's order (spins opposed in all of the Cr–Cr pairs at 3.85 Å, all at 5.80 Å and none at 6.18 Å)", "energy_meV_per_magnetic_atom": -10.1}, {"order": "spins opposed in all of the Cr–Cr pairs at 3.85 Å, half at 5.80 Å and half at 6.18 Å", "energy_meV_per_magnetic_atom": -10.1}, {"order": "spins opposed in all of the Cr–Cr pairs at 3.85 Å, none at 5.80 Å and none at 6.18 Å", "energy_meV_per_magnetic_atom": -10.1}, {"order": "parallel spins", "energy_meV_per_magnetic_atom": 0}]}, "ground_state": {"method": "r²SCAN+U", "program": "dft", "energy_above_hull_meV_per_atom": 0}, "notes_on_the_results": {"notes": ["By their coarse meshes of k-points, the list's energies can be several meV off.", "Spins are opposed in all of the Cr–Cr pairs at 3.85 Å. The spins form alternating (001) layers, 3.8 Å apart. The pairs that F bridges at over 140° are Cr–F–Cr at 3.85 Å (180°), all opposed.", "This is the lowest state found from nine collinear starts. The list's distances and energies, per Cr, are from rougher runs with fewer k-points, on the structure relaxed from parallel spins. With the full k-points, and relaxed only where that promised a gain, this state lies 10.1 meV per Cr below parallel spins. Relaxing this order promised next to no gain, so its structure is the one to which the parallel start relaxed. The list leaves out further states, from −0.1 up."]}}